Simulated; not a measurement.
{"property": "how strain changes a point defect's energies", "host": "fluorite-type NiSi2", "formula": "NiSi2", "defect": "P on a site of Ni", "symbol": "P_Ni", "method": "Plane-wave PAW DFT, in a supercell of 96 sites with 6×6×6 k-points, Methfessel–Paxton smearing of 0.2 eV and the defect's own symmetry, at 0 K and without vibrations, dispersion or spin–orbit coupling. It started on that site and was rattled and relaxed, and no other site was searched. PBEsol relaxed the atoms to 0.005 eV/Å without strain, and to 0.01 at each strain of the series. r²SCAN and RPBE each moved the atoms again, without strain. Each method has its own lattice and elastic constants, and its cutoff's middle is 390 eV in PBEsol, 570 eV in r²SCAN and 390 eV in RPBE. Each relaxed cell was searched for lower electronic states of that symmetry. A strained one starts from the unstrained structure and magnetic order, so another form may come lower under strain. Dipoles come from the stress less the perfect supercell's, averaged over the defect's own symmetry.", "known_error": "On about 4×4×4 k-points the main method (PBEsol, or RPBE in Fe, Co and Ni) missed 63 measured volumes of solutes and vacancies in elemental metals by just over 25% of their mean size on average, with every clear sign right, which narrowly fails a mark that was set beforehand. It was worst in iron and for both vacancies that were checked, whose contractions came out about twice the measured ones. No compound was checked. The series' departures from straight lines depend on the k-mesh, and are unsure.", "definitions": "Strain and stress are positive in tension. The conventional cell's a lies along x and its b in the plane of x and y, and tensors are listed as xx, yy, zz, yz, xz and xy. The elastic dipole is minus the formation energy's slope in the strain, with the atoms' chemical potentials fixed. The relaxation volume is that energy's slope in the pressure, where 1 Å³ is 6.24 meV/GPa. It's the crystal's change of volume at a fixed number of sites. An atom's listed neighbours are only its nearest, and may leave out bonds that are over about a tenth longer. Under biaxial strain the crystal is a film on the named plane with a free face, and under uniaxial stress a bar along the named direction with free sides, both by linear elasticity.", "notes": [], "host_crystal": {"space_group": "Fm-3m", "a_b_c_Å": {"PBEsol": [5.39, 5.39, 5.39], "r²SCAN": [5.386, 5.386, 5.386], "RPBE": [5.479, 5.479, 5.479]}, "volume_per_atom_Å3": {"PBEsol": 13.05, "r²SCAN": 13.02, "RPBE": 13.7}, "bulk_modulus_GPa": {"PBEsol": 160, "r²SCAN": 162, "RPBE": 138}, "elastic_constants_in_PBEsol_GPa": {"C11": 198, "C12": 141, "C44": 81}}, "structure_in_PBEsol": {"point_group_within_0.04_Å": "m-3m", "in_words": "One P has 8 Si at 2.44 Å, and lies on a site of Ni, which in the perfect crystal has 8 neighbours at a mean 2.33 Å.", "nearest_atoms_Å": ["P 0.00 0.00 0.00", "Si 1.41 1.41 1.41", "Si -1.41 1.41 -1.41", "Si -1.41 -1.41 1.41", "Si -1.41 -1.41 -1.41", "Si 1.41 1.41 -1.41", "Si 1.41 -1.41 1.41", "Si 1.41 -1.41 -1.41", "Si -1.41 1.41 1.41"]}, "Bader_charges_and_volumes_in_PBEsol": "P -1.14 e and 16.9 Å³; the perfect host's Ni -0.98 e and 13.4 Å³; the perfect host's Si +0.49 e and 12.9 Å³", "elastic_dipole_eV": {"PBEsol": [8.5, 8.5, 8.5, 0.0, 0.0, 0.0], "r²SCAN": [9.6, 9.6, 9.6, 0.0, 0.0, 0.0], "RPBE": [7.9, 7.9, 7.9, 0.0, 0.0, 0.0]}, "relaxation_volume_Å3": {"PBEsol": 8.5, "r²SCAN": 9.5, "RPBE": 9.2}, "slopes_of_the_formation_energy": {"meV_per_%_of_biaxial_strain": {"(0 0 1)": {"PBEsol": -49, "r²SCAN": -59, "RPBE": -46}}, "meV_per_%_of_strain_under_uniaxial_stress": {"[1 0 0]": {"PBEsol": -14, "r²SCAN": -17, "RPBE": -13}}}, "agreement_of_the_methods": "Each of the defect's volumes and slopes has 3 methods. Of the 3 that aren't close to zero, they agree on every sign, and their range is a median 22% of the largest size.", "series_in_PBEsol": {"hydrostatic_pressure": {"volume_change_%": [-1.5, 0.0, 1.5], "pressure_GPa": [2.49, 0.0, -2.32], "defect": {"change_in_formation_energy_meV": [128, 0, -127], "mean_distance_from_P_to_its_8_nearest_Si_Å": [2.422, 2.439, 2.457]}}, "biaxial_strain_on_(0 0 1)": {"strain_%": [-2.0, -1.0, 0.0, 1.0, 2.0], "stress_GPa": [-3.0, -1.44, 0.0, 1.37, 2.76], "volume_change_per_unit_strain": 0.57, "defect": {"change_in_formation_energy_meV": [259, 96, 0, -8, 34], "mean_distance_from_P_to_its_8_nearest_Si_Å": [2.424, 2.432, 2.439, 2.445, 2.45]}}, "uniaxial_stress_along_[1 0 0]": {"strain_%": [-1.0, 0.0, 1.0], "stress_GPa": [-0.8, 0.0, 0.81], "volume_change_per_unit_strain": 0.17, "defect": {"change_in_formation_energy_meV": [30, 0, 2], "mean_distance_from_P_to_its_8_nearest_Si_Å": [2.438, 2.439, 2.441]}}}, "run_times": ["PBEsol relaxation, in the DFT code (96 atoms): 30 s on 16 vCPUs (Intel Xeon 6975P-C).", "PBEsol relaxation and search for lower states of the perfect supercell, in the DFT code (96 atoms): 55 s on 16 vCPUs (AMD EPYC).", "PBEsol relaxation and search for lower states, in the DFT code (96 atoms): 110 s on 16 vCPUs (Intel Xeon 6975P-C).", "PBEsol relaxations and searches for lower states under strain of the perfect supercell, in the DFT code, 3 runs (96 atoms): 97 to 246 s each on 16 vCPUs (AMD EPYC).", "PBEsol relaxations and searches for lower states under strain, in the DFT code, 3 runs (96 atoms): 222 to 805 s each on 16 vCPUs (Intel Xeon, Intel Xeon 6975P-C).", "r²SCAN relaxation and search for lower states of the perfect supercell, in the DFT code (96 atoms): 91 s on 16 vCPUs (AMD EPYC).", "r²SCAN relaxation and search for lower states, in the DFT code (96 atoms): 216 s on 16 vCPUs (Intel Xeon).", "RPBE relaxation and search for lower states of the perfect supercell, in the DFT code (96 atoms): 55 s on 16 vCPUs (AMD EPYC).", "RPBE relaxation and search for lower states, in the DFT code (96 atoms): 166 s on 16 vCPUs (AMD EPYC 9755)."]}